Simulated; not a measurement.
{"formula": "KZnF3", "space_group": "Pm-3m", "property": "electronic permittivity and Born charges", "method": {"name": "HSE06 perturbation theory, with the ions held, on the structure from r²SCAN", "program": "dft", "known_error": "In our tests of HSE06 on 19 crystals without moments, the electronic permittivity was typically 2% from the measured one, and at worst 35% too low."}, "notes": ["The indices and the reflectance, at normal incidence, hold well below the gap and above the vibrations, and the polarisability is by Clausius and Mossotti's relation.", "Tensors have x along a and y in the plane of a and b, and a Born tensor is that of the atom at its site's listed position, with a row for each direction of the field.", "The structure's stability wasn't tested in HSE06.", "The remaining notes are on the crystal's structure and ground state.", "The gap of a halide in r²SCAN is typically 25 to 35% too narrow, by our tests."], "values": {"electronic_permittivity": 2.19, "refractive_index": 1.48, "principal_refractive_indices": [1.479, 1.479, 1.479], "birefringence": 0.0, "reflectance_below_the_gap": 0.037, "electronic_polarisability_Å3_per_formula_unit": 4.48, "electronic_permittivity_tensor": [[2.19, 0, 0], [0, 2.19, 0], [0, 0, 2.19]], "born_charges_e": [{"site": "K", "mean": 1.19}, {"site": "Zn", "mean": 2.31}, {"site": "F", "mean": -1.17, "tensor": [[-1.68, 0, 0], [0, -0.91, 0], [0, 0, -0.91]]}]}, "measured": ["The measured electronic permittivity is 2.17, at room temperature, by infrared reflectivity, on a single crystal (arXiv:2110.13026, 2021).", "Measured: electronic permittivity 2.17 (single crystal, infrared reflectivity at room temperature).", "Measured: refractive index 1.53 (at 589 nm)."], "structure": {"cell": {"a": 4.046}, "sites": [["K", "1a", 0, 0, 0], ["Zn", "1b", 0.5, 0.5, 0.5], ["F", "3c", 0, 0.5, 0.5]], "relaxed_in": "r²SCAN", "starting_structure": "a measured one from the Crystallography Open Database"}, "ground_state": {"method": "r²SCAN", "program": "dft", "energy_above_hull_meV_per_atom": 0, "magnetic_order": "none"}, "run_times": {"this_property": ["HSE06 single point (5 atoms, 32 k-points): 4 s on 16 vCPUs (AMD EPYC).", "HSE06 DFPT permittivity and Born charges with their ground state (5 atoms, 32 k-points, further k-points of its own for the field's response): 11 s on 16 vCPUs (AMD EPYC).", "Together these used 4.0 vCPU-minutes."]}}